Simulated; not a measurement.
{"material": "amorphous Zr₅₁Si₃₅Hf₁₄ oxide", "nominal_atomic_percent": {"Hf": 4.67, "O": 66.67, "Si": 11.67, "Zr": 17.0}, "how_its_cells_were_made": "The learned potential PET-MAD-S 1.6 cooled 6 melts of about 100 atoms (starting temperature 3700 to 4300 K) at 81 to 94 K/ps, with its pressure corrected to DFT's, to 45% of their starting temperature, and then to 300 K in a few ps. VASP, in r²SCAN+rVV10 without spin, then relaxed each glass's atoms and volume at 0 K. Springs kept the hot anions from pairing. So fast a quench leaves more disorder than a real glass has, and the composition may really crystallise or unmix.", "cell": "Number 5 of 6. One cell's values scatter about the glass's.", "atoms_in_the_cell": {"Hf": 4, "O": 66, "Si": 12, "Zr": 17}, "structure": {"method": "A learned potential's quench, last relaxed in r²SCAN+rVV10 by our DFT code.", "cubic_cell_side_angstrom": 10.872, "positions_angstrom": {"Hf": [[1.94, 6.29, 1.47], [0.57, 5.04, 8.83], [6.53, 9.59, 6.34], [4.14, 10.82, 9.1]], "O": [[7.32, 0.61, 10.38], [4.91, 3.48, 6.15], [9.17, 4.51, 2.52], [3.28, 7.64, 7.85], [5.57, 7.6, 3.26], [10.6, 3.89, 7.45], [7.35, 7.32, 9.38], [4.39, 9.6, 5.98], [8.84, 9.78, 8.82], [10.52, 9.63, 4.47], [5.18, 6.07, 9.98], [1.84, 0.73, 3.15], [7.12, 0.81, 6.02], [0.78, 5.3, 2.88], [1.99, 1.99, 0.96], [3.82, 9.65, 2.35], [1.51, 6.53, 10.41], [6.51, 2.35, 7.96], [9.61, 6.83, 0.75], [6.17, 7.75, 6.68], [5.1, 5.09, 3.17], [6.39, 9.88, 4.31], [2.79, 3.23, 3.38], [7.19, 5.81, 5.13], [0.28, 0.19, 8.36], [7.01, 5.67, 1.52], [10.13, 7.13, 4.97], [8.09, 2.78, 0.7], [7.39, 4.64, 9.79], [4.09, 1.29, 7.5], [10.28, 4.2, 4.82], [3.7, 7.31, 1.04], [1.95, 0.17, 5.51], [5.24, 3.51, 0.58], [6.75, 0.26, 2.12], [3.29, 9.54, 10.54], [2.35, 1.17, 9.46], [4.66, 3.47, 8.93], [8.85, 1.43, 8.01], [8.84, 1.04, 3.39], [6.82, 3.04, 3.6], [4.62, 6.13, 5.45], [5.88, 9.96, 8.44], [5.71, 8.93, 0.62], [2.26, 8.44, 5.45], [4.62, 1.09, 4.17], [8.4, 3.12, 6.15], [1.87, 5.48, 5.63], [0.27, 2.69, 2.83], [2.57, 9.95, 7.84], [6.28, 5.42, 7.62], [0.55, 9.23, 10.61], [10.67, 1.76, 5.77], [4.78, 1.3, 10.33], [3.02, 6.56, 3.41], [10.58, 10.85, 1.71], [8.39, 9.04, 5.87], [2.24, 2.89, 6.38], [2.1, 3.95, 9.21], [0.9, 7.86, 2.45], [3.03, 4.69, 0.93], [8.65, 8.42, 3.2], [9.93, 0.93, 10.34], [10.33, 4.47, 10.31], [8.31, 9.46, 0.86], [0.5, 6.97, 8.09]], "Si": [[4.91, 2.72, 7.54], [10.57, 4.18, 3.25], [3.17, 8.81, 6.75], [4.09, 8.89, 0.95], [1.87, 2.24, 2.56], [9.62, 0.3, 8.83], [4.58, 6.49, 3.83], [10.05, 3.24, 6.1], [7.74, 1.93, 6.99], [9.35, 8.51, 4.72], [6.54, 5.92, 9.14], [6.1, 6.23, 6.24]], "Zr": [[8.77, 4.98, 0.46], [10.72, 0.61, 3.98], [5.02, 5.45, 0.96], [6.63, 1.13, 3.94], [1.77, 1.13, 7.17], [8.59, 0.83, 1.21], [6.8, 9.08, 2.51], [7.25, 9.28, 9.91], [10.2, 8.56, 1.41], [3.3, 3.03, 10.45], [7.24, 4.86, 3.41], [1.21, 6.95, 4.57], [0.95, 0.33, 10.74], [3.19, 4.06, 5.2], [3.41, 10.5, 4.2], [1.67, 8.04, 9.13], [6.52, 2.52, 10.22]]}}, "density": {"method": "The volume that VASP's r²SCAN+rVV10 gave after the learned potential's quench.", "known_error": "It was 4% from the measured density (root mean square) in 45 oxide glasses and dense films.", "g_per_cm3": 4.73}, "thermal_conductivity": {"method": "Calculated by the harmonic theory of Allen and Feldman, in r²SCAN+rVV10 without spin, by our plane-wave PAW DFT code. That relaxed the cell's atoms again at its volume, to 0.003 eV/Å, and found its force constants by perturbation theory, at 500 eV and Γ. They were interpolated to 4×4×4 wavevectors, with the long-ranged forces of the Born charges. A mode's diffusivity sums its couplings to the others by the heat flux, and we gave that sum's delta function a Gaussian's standard deviation of 1.2 meV, which is four spacings of the lower half of the modes. The modes have Bose–Einstein statistics, and the structure is frozen at every temperature. Anharmonicity, the long free paths of sound waves, any electrons' heat and a film's interfaces are left out.", "known_error": "It usually reads low, and it failed its check on films. For about 55 bulk oxide glasses at room temperature, it gave a median 0.8 of the measured value, and 0.65 to 1.1 for eight in ten. About a quarter of those were measured as diffusivities, which we multiplied by our own heat capacities. For 19 oxide and nitride films the median was 0.8 too, but that range was 0.5 to 1.6, and it predicted the changes between one laboratory's films no better than assuming none. In–Zn and In–Ga–Zn oxides read 0.45 to 0.75, and no oxide of Hf or Zr could be checked. Other temperatures are nearly unchecked, and the cold values can be much lower still, as Si₃N₄'s was at 100 K.", "at_300_k_w_per_m_k": 0.786, "along_x_y_and_z_at_300_k_w_per_m_k": [0.86, 0.7, 0.797], "by_temperature_w_per_m_k": {"100 K": 0.4, "150 K": 0.55, "200 K": 0.656, "250 K": 0.731, "300 K": 0.786, "400 K": 0.857, "500 K": 0.9, "600 K": 0.926}}, "dielectric_response": {"method": "Perturbation theory in r²SCAN+rVV10 by our DFT code, on a shifted 2×2×2 mesh, with the ions' part from the harmonic modes at Γ. One soft mode can dominate that part in a cell.", "known_error": "These weren't themselves checked against measurements. In 356 oxide cells both constants were a median 2% above those of a method in VASP, whose static constant erred by about 25% against measured oxides. That one was 1.6 to 1.8 times too high for five of nine films with much La or Zr, and only 0.4 to 0.6 of the four highest measured constants, those of Nb₂O₅, SrTa₂O₆, LaLuO₃ and a bismuth borate.", "electronic_dielectric_constant": 3.63, "static_dielectric_constant": 14.6, "mean_born_charges_e": {"Hf": 4.92, "O": -2.21, "Si": 3.58, "Zr": 4.91}}, "run_times": ["r²SCAN+rVV10 relaxation, perturbation theory with a field and Allen–Feldman sums in our DFT code (99 atoms): 547 s on 16 vCPUs (AMD EPYC)."]}